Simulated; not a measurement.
{"formula": "Mg4HfAg5", "space_group": "P4/mmm", "property": "relaxed structure and formation energy", "method": {"name": "r²SCAN", "program": "dft", "known_error": "On alloys and other crystals with few anions or none in our tests, it missed measured formation enthalpies by 0.05 eV per atom and volumes by 1.5% on average. Its competing phases and elements may have used any of our builds. Put on one zero, their energies agreed within 0.13 meV per atom in nine of ten, but about one magnetic run in fifty ended in another state."}, "notes": ["A learned potential took the relaxation's first steps, and DFT finished it. No distortion of lower symmetry was looked for, except any that an order of spins or orbitals brings, so the crystal may be unstable against one.", "The values with spin–orbit coupling rest on a further run, with no atom moved and the spins started along c. All the others leave it out.", "The hull is built from a list of measured and predicted phases of these elements, in the same method. Most of those were relaxed by a learned potential and then loosely by DFT, which in a few left the potential's cell as it was.", "In our tests the cohesive energies of 22 transition metals missed by 0.4 eV per atom on average, and a compound carries its elements' errors in proportion.", "The states at the Fermi level are averaged over about 0.1 eV.", "A label such as Mg1 counts that element's sites, in the structure's order.", "The formation energy is relative to hcp Mg, hcp Hf and fcc Ag.", "Our list of phases has no other structure of this formula, so none was compared.", "r²SCAN can give a metal moments that are too large, or that the real one lacks, and can choose the wrong order."], "caution": "Some of these results are doubtful; see the notes after them.", "structure": {"cell": {"a": 3.241, "c": 17.418}, "sites": [["Mg", "2g", 0, 0, 0.2059], ["Mg", "2g", 0, 0, 0.4024], ["Hf", "1a", 0, 0, 0], ["Ag", "1d", 0.5, 0.5, 0.5], ["Ag", "2h", 0.5, 0.5, 0.1085], ["Ag", "2h", 0.5, 0.5, 0.3047]], "relaxed_in": "r²SCAN", "before_relaxation": {"source": "a calculated one from the Alexandria database", "space_group": "P4/mmm", "cell": {"a": 3.331, "c": 16.905}, "sites": [["Mg", "2g", 0, 0, 0.2054], ["Mg", "2g", 0, 0, 0.4025], ["Hf", "1a", 0, 0, 0], ["Ag", "1d", 0.5, 0.5, 0.5], ["Ag", "2h", 0.5, 0.5, 0.107], ["Ag", "2h", 0.5, 0.5, 0.3055]]}}, "values": {"formation_energy_eV_per_atom": -0.148, "energy_above_hull_meV_per_atom": 43, "cohesive_energy_eV_per_atom": 2.9, "band_gap_eV": 0.0, "states_at_fermi_level_per_eV_per_atom": 0.37, "unenhanced_sommerfeld_coefficient_mJ_per_K2_per_mol_of_atoms": 0.86, "density_g_per_cm3": 7.4, "volume_Å3_per_atom": 18.3, "magnetic_order": "ferromagnetic", "kind_of_order_is_decided_in_this_method": false, "net_moment_μB_per_formula_unit": 0.66, "formation_energy_with_spin_orbit_eV_per_atom": -0.148, "band_gap_with_spin_orbit_eV": 0.0, "states_at_fermi_level_with_spin_orbit_per_eV_per_atom": 0.37, "dimensions_of_bonding": 3, "is_polar": false, "nearest_neighbours_Å": {"Mg–Ag": 2.85, "Hf–Ag": 2.97}, "neighbours": {"Mg1": "8 Ag (4 at 2.85 and 4 at 2.87 Å) and 4 Mg at 3.24 Å", "Mg2": "8 Ag at 2.85 Å and 4 Mg at 3.24 Å", "Hf": "8 Ag at 2.97 Å and 4 Hf at 3.24 Å", "Ag1": "8 Mg at 2.85 Å and 4 Ag at 3.24 Å", "Ag2": "4 Mg at 2.85 Å, 4 Hf at 2.97 Å and 4 Ag at 3.24 Å", "Ag3": "8 Mg (4 at 2.85 and 4 at 2.87 Å) and 4 Ag at 3.24 Å"}, "shortest_distances_of_other_pairs_Å": {"Mg–Hf": 3.59}, "lowest_mixture_of_other_formulas": [{"formula": "MgAg", "space_group": "Pm-3m", "share_of_atoms": 0.8, "formation_energy_eV_per_atom": -0.211, "structure_is_from": "the Materials Project"}, {"formula": "HfAg", "space_group": "P4/nmm", "share_of_atoms": 0.2, "formation_energy_eV_per_atom": -0.11, "structure_is_from": "the Materials Project"}], "energy_above_that_mixture_meV_per_atom": 43}, "notes_on_the_results": {"notes": ["The magnetic order is undecided, since the lowest states are too close to rank with confidence."]}, "run_times": {"relaxation_and_ground_state": ["The learned potential PET-MAD, first guess at the structure, which DFT may not use (10 atoms): 12 s on 4 vCPUs (Intel Xeon).", "r²SCAN single point, 5 runs (10 atoms): from 11 s (196 k-points, light settings) to 29 s (256 k-points, spin-polarised, light settings) on 4 vCPUs (Intel Xeon), summing to 1.7 min.", "r²SCAN single point, 8 runs (spin-polarised): from 9 s (20 atoms, 100 k-points, light settings) to 96 s (40 atoms, 121 k-points, light settings) on 16 vCPUs, summing to 4.7 min.", "r²SCAN relaxation (10 atoms, 256 k-points, spin-polarised, 5 steps): 16 s on 16 vCPUs (Intel Xeon).", "r²SCAN single point, 2 runs (20 atoms, spin-polarised, light settings): 25 s (98 k-points) and 34 s (128 k-points) on 16 vCPUs (Intel Xeon).", "r²SCAN single point with band energies (10 atoms, 484 k-points, bands at 141 k-points, spin-polarised): 39 s on 16 vCPUs (Intel Xeon).", "r²SCAN single point with density of states (10 atoms, 98 k-points, 784-point k-mesh for the density of states, spin-polarised): 8 s on 16 vCPUs (AMD EPYC).", "r²SCAN+SOC single point with density of states (10 atoms, 98 k-points, 784-point k-mesh for the density of states): 45 s on 16 vCPUs (Intel Xeon).", "Together these used 2.1 vCPU-hours."]}}